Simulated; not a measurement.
{"film": "amorphous In–Ga oxide (In:Ga = 1:2)", "defect": "an oxygen vacancy", "method": "Plane-wave PAW DFT in VASP 6.6.1, with the potentials In_d, Ga_d_GW, Zn, O and H, at 450 eV, in a periodic amorphous cell of about 72 metal atoms, made self-consistent at the one k-point (¼, ¼, ¼). Each run begins with a rough one in PBEsol, which in a charged cell gives a BRMIX warning, as it starts from neutral atoms. Every run is a single point at a structure that r²SCAN relaxed in our DFT code, in a cell that a learned potential had quenched. A defect's structure is a minimum from a search about one site. It needn't be the lowest there, nor its charge the stable one. The cell has one defect for about 100 O, and a uniform background cancels any charge. Its O are matched to the perfect film's by the least movement, which also names any vacant site, and a distance from the defect is from the nearest of that site and its H. r²SCAN and LAK are meta-GGAs, and HSE06 is a screened hybrid. A shift is a core electron's binding energy, as XPS sees it, less its element's mean in the perfect cell. An initial-state shift has no hole, and is that of the depth of r²SCAN's 1s level, for the metals too. A shift with the hole comes from the cost in total energy of taking an electron from one atom's O 1s, In 3d, Ga 2p or Zn 2p shell and out of the cell, while the valence electrons relax, without spin, and the atoms and the other core electrons are held. That cost less the 1s level's depth is set against its mean over eight O, or two atoms of that metal, drawn at random from the perfect cell, and the difference is added to the initial-state shift. A defect's cell is aligned with the perfect one on the levels of the half of the atoms that lie furthest from the defect. The atoms described are any hydroxyl's O, the nearest metal to any H on metal and, where electrons are trapped, the nearby metal or pair of metals whose spheres gain most s electrons in r²SCAN. Beside an H, those must also match the metals that hold the electrons in our DFT code. If that leaves no O or no metal, the most changed one is added, which is that within 4 Å whose 1s level the defect moves most, up or down. In, Ga and Zn count as bonded to O within 2.65, 2.35 and 2.5 Å, and to H within 2.45, 2.2 and 2.25, and H to O within 1.3.", "film's_making": "The film is modelled by 8 cubic, periodic and stoichiometric cells of 180 atoms, with no surface and no hydrogen of their own. A learned potential cooled each from a melt, at 10 K/ps from 1,900 to 700 K, at no pressure. r²SCAN relaxed the cells to zero pressure, though a cube keeps a shear stress of about 1 GPa, and aged them: it put a vacancy (neutral, and +2) or a proton at each O, or a hydride beside each metal atom, relaxed, undid that and relaxed again, and kept any form that was over 0.04 eV lower with no O–O or metal–metal bond. A wider search can still find lower ones. A sputtered or ALD film isn't made so, and its structure may differ.", "known_errors": "An initial-state shift can have the wrong sign beside a defect: in our first 450 or so defects, r²SCAN's hole added 0.4 to 1.0 eV at a hydroxyl, and took 0.3 to 1.0 eV from a metal with trapped electrons, 0.2 ± 0.1 from a hydride's metal and 0.1 ± 0.2 from an O beside a vacancy. Beside a charged defect that was alone, with no free carriers, the shifts would be roughly 0.2 eV higher for each positive charge and lower for each negative one, which can be 100% of them, and that isn't added. The few drawn atoms leave the zero of the shifts with a hole unsure by about 0.04 eV, or 8% of a shift of 0.5 eV. In five defects' cells, a cutoff of 600 eV or four k-points moved r²SCAN's shifts by at most 0.01 eV, or 2% of their mean size. Between gases, such shifts were within about 5% of those of PySCF with all electrons, though each metal had only two or three gases. No larger cell was tried, and no second code has repeated a film.", "lab_check": "Against hydroxyls' measured O 1s shifts in eight crystalline hydroxides and oxyhydroxides, r²SCAN's were 14% (0.16 eV) off on average, mostly too small, which passes our bar of 25%. LAK's and HSE06's were 12% off. In amorphous InGaZnO₄, ZnGa₂O₄ and ZnAl₂O₄, seven separations of O 1s from a metal's line, less the same in that metal's own oxide, were 92% (0.23 eV) off in r²SCAN, which misses that bar, though the sources themselves scatter by 0.1 to 0.3 eV. The shifts of metal–metal bonds in GaSe and InSe had the right sign and were 33% too small, but are too few for a test. No shift at a vacancy or a hydride was checked.", "series": "XPS shifts: oxygen vacancies in amorphous In–Ga oxide (In:Ga = 1:2)", "cell": {"name": "cell 4, site 120", "atoms_with_no_defect": "In24 Ga48 O108", "side_Å": 13.1, "film's_density_g/cm³": 5.82}, "charge": "+2", "metals_about_the_vacant_site_in_the_perfect_film": "Ga3", "atoms_within_4_Å_of_the_defect_or_described_below,_by_their_numbers_in_this_cell,_xyz_in_Å": "the vacant site: 0.00 0.00 0.00; Ga 32: 0.16 1.20 1.83; O 142: 1.79 1.46 0.93; O 165: 2.20 -1.14 -0.28; Ga 57: 2.40 0.67 -0.56; Ga 48: 0.90 -2.40 0.21; O 124: 1.34 1.49 -1.85; O 77: -1.61 0.68 2.25; O 168: -0.93 2.64 0.79; O 86: 1.03 -0.59 2.69; O 162: -0.48 -2.59 1.43; Ga 37: 0.08 0.76 -3.00; O 92: -1.03 -0.75 -2.84; O 151: 0.12 -2.80 -1.41; Ga 51: -1.61 -2.18 -1.74; O 103: -3.22 0.36 -0.19; Ga 39: -2.63 1.78 0.93; O 152: -1.24 1.94 -2.39; O 148: -2.58 -2.58 -0.21; Ga 63: -2.90 1.26 -1.85; Ga 49: 0.02 -2.07 3.14; O 130: 0.81 2.25 3.15", "about_this_form": ["The film doesn't go back once this defect is undone, so its changes include a lasting rearrangement."], "atoms": [{"line": "O 1s of atom 162", "is": "the most changed O within 4 Å", "neighbours_(and_how_many_O_each_metal_has)": "Ga at 1.85 Å (4 O), Ga at 1.86 Å (4 O), Ga at 1.96 Å (5 O)", "from_the_defect_Å": 3.0, "in_the_perfect_film": "Ga at 1.84 Å (4 O), Ga at 1.92 Å (5 O), Ga at 1.98 Å (6 O)", "moved_from_there_Å": 0.05, "initial-state_shift_in_r²SCAN_eV": 0.48, "of_which_the_change_from_the_perfect_film_eV": 0.74, "shift_with_the_hole_eV": {"r²SCAN": 0.7, "LAK": 0.7, "HSE06": 0.71}}, {"line": "Ga 2p of atom 48", "is": "the most changed metal within 4 Å", "neighbours": "O at 1.85, 1.85, 1.85 and 1.87 Å; nearest metal Ga at 2.94 Å", "from_the_defect_Å": 2.57, "in_the_perfect_film": "O at 1.96, 1.96, 1.97, 1.98, 2.04 and 2.33 Å; nearest metal Ga at 2.91 Å", "moved_from_there_Å": 0.63, "initial-state_shift_in_r²SCAN_eV": 0.51, "of_which_the_change_from_the_perfect_film_eV": 0.45, "shift_with_the_hole_eV": {"r²SCAN": 0.53, "LAK": 0.53, "HSE06": 0.59}}], "other_atoms_within_4_Å": {"columns": "the atom (and its neighbours), its distance from the defect in Å, its initial-state shift in r²SCAN, and the change in that from the perfect film, in eV", "rows": ["Ga 32 (5 O, was 4 O) 2.19 0.04 -0.16", "O 142 (InGa2, was In2Ga) 2.49 -0.23 -0.22", "O 165 (Ga3, was InGa3) 2.49 0.22 0.56", "Ga 57 (4 O) 2.56 -0.18 0.14", "O 124 (InGa2) 2.73 -0.14 -0.51", "O 77 (Ga3) 2.85 0.27 0.18", "O 168 (In2Ga2) 2.91 -0.03 -0.27", "O 86 (Ga3) 2.94 0.23 0.35", "Ga 37 (4 O) 3.10 0.22 0.07", "O 92 (Ga3) 3.11 0.43 0.11", "O 151 (Ga3) 3.14 0.78 0.57", "Ga 51 (4 O) 3.22 0.41 0.32", "O 103 (Ga3) 3.25 0.07 0.04", "Ga 39 (5 O) 3.31 -0.07 -0.18", "O 152 (InGa2) 3.32 -0.02 -0.17", "O 148 (InGa2) 3.65 -0.21 0.08", "Ga 63 (4 O) 3.66 0.10 -0.04", "Ga 49 (4 O) 3.76 -0.03 0.23", "O 130 (InGa2) 3.96 -0.68 -0.36"]}, "initial-state_shifts_in_r²SCAN_of_the_cell's_107_O": {"mean_change_from_the_perfect_film_of_the_13_within_4_Å_eV": 0.08, "greatest_eV": {"here": 1.04, "at_the_same_sites_in_the_perfect_film": 0.87}, "number_over_+0.8_eV": {"here": 2, "at_the_same_sites_in_the_perfect_film": 2}}, "rough_addition_to_the_shifts_beside_the_defect_if_it_were_alone,_with_no_background_or_free_carriers,_as_a_point_charge_in_the_film's_calculated_static_permittivity_eV": 0.4, "mean_seconds_for_one_hole_on_16_vCPUs,_with_the_last_two_starting_from_r²SCAN's_orbitals": {"the start in PBEsol": 252, "r²SCAN": 404, "LAK": 522, "HSE06": 2866}, "run_times": ["r²SCAN ground state, with core levels and field gradients, in VASP, 2 runs (179 to 180 atoms): 648 to 738 s each on 16 vCPUs (AMD EPYC, Intel Xeon).", "single points with a core hole in r²SCAN, then LAK, then HSE06, in VASP, 2 runs (179 atoms): 3,277 to 4,814 s each on 16 vCPUs (AMD EPYC).", "LAK ground state, with core levels and field gradients, in VASP (179 atoms): 1,160 s on 16 vCPUs (AMD EPYC).", "HSE06 ground state, with core levels and field gradients, in VASP (179 atoms): 3,192 s on 16 vCPUs (Intel Xeon)."]}